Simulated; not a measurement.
{"formula": "BaCoO2", "space_group": "P3_121", "property": "electric field gradients and quadrupole couplings", "method": {"name": "r²SCAN+U (U = 2.3 eV on Co)", "program": "dft", "known_error": "In our tests on 74 crystals, none a known magnet or with a U, 83 quadrupole couplings lay typically 10% from the measured ones, but small ones can be far off, and in four salts with nearly degenerate d orbitals Fe's Mössbauer splittings were mostly 1.6 to 3 times too large."}, "notes": ["The gradients are for atoms at rest. Vzz is the tensor's principal value of largest size. A coupling is the size of eQVzz/h, for the isotope's tabulated quadrupole moment Q (Stone, IAEA, INDC(NDS)-0833, 2021).", "The gradients are those of the magnetic state, whose order, uneven filling of the orbitals or slight distortion can give a site a gradient or an asymmetry that the structure's symmetry forbids. Where it makes a site's atoms differ, the largest is given. An NQR line leaves out the hyperfine field of that order, which would split it.", "The remaining notes are on the crystal's structure and ground state.", "In our tests on oxides, the gap in r²SCAN with a U missed measured ones by 0.5 eV on average, and was about as often too wide as too narrow.", "r²SCAN+U can choose the wrong magnetic order, or give one to a crystal that really has none."], "caution": "Some of these results are doubtful; see the notes after them.", "values": {"sites": {"Ba": {"Vzz_1e21_V_per_m2": -4.84, "asymmetry": 0.45, "isotope": "137Ba", "quadrupole_coupling_size_MHz": 27.6, "highest_NQR_line_MHz": 14.3}, "Co": {"Vzz_1e21_V_per_m2": 4.42, "asymmetry": 0.87, "Vzz_axis": "at right angles to c", "isotope": "59Co", "quadrupole_coupling_size_MHz": 44.9, "highest_NQR_line_MHz": 8.84}, "O": {"Vzz_1e21_V_per_m2": 5.84, "asymmetry": 0.29, "isotope": "17O", "quadrupole_coupling_size_MHz": 3.62, "highest_NQR_line_MHz": 1.07}}}, "structure": {"cell": {"a": 5.886, "c": 6.731}, "sites": [["Ba", "3a", 0.346, 0, "1/3"], ["Co", "3b", 0.4152, 0, "5/6"], ["O", "6c", 0.1258, 0.7001, 0.959]], "relaxed_in": "r²SCAN+U (U = 2.3 eV on Co)", "starting_structure": "a calculated one from the Materials Project"}, "ground_state": {"method": "r²SCAN+U", "program": "dft", "energy_above_hull_meV_per_atom": 0, "magnetic_order": "antiferromagnetic"}, "notes_on_the_results": {"notes": ["By Löwdin's projections, Co's d orbitals hold 7.29 electrons, and dxy + dx²−y² − (dxz + dyz)/2 − dz² is +0.07, with z along the axis of Vzz. These counts move charge from anions to cations, so they compare only between sites with like neighbours, and to about 0.03 electron. A positive imbalance makes Vzz more positive, but uneven p orbitals, which aren't counted, often outweigh it.", "Where the asymmetry is near 1, Vzz's sign and axis say little.", "The remaining notes are on the crystal's structure and ground state.", "The electrons with a U may settle in several states, and this is the lowest that a search found in this cell."]}, "run_times": {"this_property": ["r²SCAN+U single point with electric field gradients (24 atoms, 144 k-points, spin-polarised): 34 s on 16 vCPUs (AMD EPYC).", "r²SCAN+U single point (24 atoms, 144 k-points, spin-polarised): 36 s on 16 vCPUs (AMD EPYC).", "Together these used 19 vCPU-minutes."]}}